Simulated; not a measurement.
{"formula": "Li2PaPd5", "space_group": "I4/mmm", "property": "orbital make-up of the electronic states", "method": {"name": "r²SCAN, with Löwdin's projections of the states", "program": "our DFT code", "known_error": "In our tests on 61 crystals, our DFT code and VASP agreed within 0.05 eV on a centre and 1 point on a share nine times in ten, but another choice of orbitals often changes a share by 10 to 60% of itself, and typically moves a centre by 0.1 eV, or by 0.3 for an early metal's d and 0.7 for a metal's p."}, "notes": ["Our DFT code projects the states on free atoms' orbitals, made orthogonal by Löwdin's method, and our own script averages over energy, so counts and shares are approximate.", "A shell's centre is the mean energy of the middle 80% of its filled states, over all its element's atoms, and its marks are the means around their 10% and 90% points. Its count includes its share of the bonds, so a formally empty shell has one too.", "Energies are from the Fermi level, and states are counted down to −12 eV, or −17 for Pa 6d. A shell may have gaps between its marks, so its centre is a mean and needn't be a level. Weight in a distant band can pull a mark far out, and the centre too.", "In reality the 5f states of Pa are much changed by spin–orbit coupling and by correlation, which are left out, so their figures are only a rough guide.", "Densities of states are of both spins, and are converged to about 5%, except beside narrow peaks and in dips. Those at the Fermi level are averaged over about 0.1 eV, so beside a steep edge they take in its tail.", "The d shell of Pa is wide enough to take in part of the neighbours' states, so its weight in the filled states and at the Fermi level can be too high.", "The remaining notes are on the crystal's structure and ground state.", "Few compounds of Pa have been made, so a missing competing phase is likelier than usual.", "DFT can miss strong correlation in the 5f bands of protactinium, so the real states at the Fermi level may be quite different."], "caution": "Some of these results are doubtful; see the notes after them.", "structure": {"cell": {"a": 4.142, "c": 14.36}, "sites": [["Li", "4e", 0, 0, 0.2532], ["Pa", "2a", 0, 0, 0], ["Pd", "2b", 0, 0, 0.5], ["Pd", "8g", 0, 0.5, 0.1363]], "relaxed_in": "r²SCAN", "starting_structure": "a calculated one from the Alexandria database"}, "values": {"filled_shells": {"Pa 6d": {"electrons_per_atom": 3.2, "centre_eV": -3.76, "lower_mark_eV": -5.5, "upper_mark_eV": -0.7}, "Pa 5f": {"electrons_per_atom": 1.6, "centre_eV": -2.67, "lower_mark_eV": -4.7, "upper_mark_eV": -0.3}, "Pd 4d": {"electrons_per_atom": 9.2, "centre_eV": -3.49, "lower_mark_eV": -5.1, "upper_mark_eV": -2.0}}, "states_at_the_fermi_level_per_eV_per_atom": 0.47, "mean_states_per_eV_per_atom_in_ranges_from_the_fermi_level": {"−1.5 to 0 eV": 0.3, "−0.3 to 0 eV": 0.42, "0 to 0.3 eV": 0.37, "0 to 1.5 eV": 1.37}, "shares_at_the_fermi_level_percent": {"Pa 5f": 22, "Pd 4d": 18, "Pa 6d": 17, "the rest": 43}, "states_at_the_fermi_level_per_eV_per_atom_of_its_element": {"Pa 6d": 0.63, "Pa 5f": 0.83, "Pd 4d": 0.14}}, "ground_state": {"method": "r²SCAN", "program": "our DFT code", "energy_above_hull_meV_per_atom": 0, "magnetic_order": "none"}, "notes_on_the_results": {"notes": ["Within 1.5 eV of the Fermi level the density of states, per eV and atom and averaged over about 0.1 eV, is highest (3.16) at +0.95 eV. It stays above half of that from +0.53 to +1.13 eV. Within 1.5 eV of the Fermi level it is lowest (0.13) at −0.50 eV.", "The rest of the states lies in shells that aren't named, such as most elements' outer s, or in no orbital, as between the atoms. At the Fermi level it is so large that the named shells are a poor description. Most metals' empty p shells aren't projected on, so their neighbours' counts and shares take in part of that weight."]}, "run_times": {"this_property": ["Our DFT code, r²SCAN single point with density of states (8 atoms, 9×9×9 k-mesh, 17×17×17 k-mesh for the density of states): 30 s on 16 vCPUs (Intel Xeon)."]}}